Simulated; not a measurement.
{"formula": "CsLiSO4", "space_group": "Pnma", "property": "the elastic constants, and the bulk, shear and Young's moduli", "method": {"name": "small strains, starting from the crystal as relaxed in rVV10", "program": "VASP 6.6.1", "run_in": "rVV10", "as_run": ["VASP strained the relaxed crystal, in rVV10."], "in_general": "The cell is strained slightly along each independent direction, its atoms are relaxed, and the elastic constants are read from the stresses, in the ground state's own method and magnetic order. The moduli are Hill's means for a dense polycrystal at 0 K. They say how a perfect crystal gives at first, and nothing of when it yields or breaks. Our DFT code, VASP or ABINIT gives the forces and stresses, and our own scripts fit the constants to them. Outside our DFT code they also relax the atoms, and they correct VASP's stress for its cutoff."}, "notes": ["VASP strained the relaxed crystal, in rVV10."], "caution": "Some of these results are doubtful; see the notes after them.", "values": {"bulk_modulus_in_GPa": null, "shear_modulus_in_GPa": null, "Young's_modulus_in_GPa": null}, "structure": {"cell": {"a": 8.565, "b": 5.456, "c": 9.606}, "sites": [["Cs", "4c", 0.0022, 0.25, 0.2203], ["Li", "4c", 0.3181, 0.25, 0.9185], ["S", "4c", 0.213, 0.25, 0.5792], ["O", "4c", 0.0391, 0.25, 0.5735], ["O", "4c", 0.2663, 0.25, 0.7275], ["O", "8d", 0.2237, 0.5263, 0.0074]], "relaxed_in": "rVV10", "starting_structure": "a measured one from the Crystallography Open Database"}, "notes_on_the_results": {"notes": ["Stiffness: a strain of about 1% moves atoms by up to 0.34 Å, too far for the stresses to be taken as linear in it, so there are no reliable elastic constants. The crystal is very soft along that motion, or unstable. Atoms of the site O2 move furthest, one of them roughly along b, under the strain ε₁ = +1%, ε₄ = +1.5% (x along a and y in the plane of a and b).", "A linear fit to the stresses all the same gives, in GPa, C₁₁ = 29.9, C₁₂ = 18.3, C₁₃ = 25.2, C₂₂ = 69.7, C₂₃ = 33.0, C₃₃ = 76.2, C₄₄ = 7.8, C₅₅ = 11.7, C₆₆ = 11.3 (atoms relaxed under strains of about 1%, x along a and y in the plane of a and b). Hill's mean of those gives a bulk modulus of 32.1 GPa and a shear modulus of 11.9 GPa. These numbers may be far off, and don't count as results."]}, "run_times": {"this_calculation": ["The learned potential PET-OMat, finite-difference Hessian to precondition DFT's relaxation, 6 runs (28 atoms): 12 to 17 s each on 4 vCPUs (AMD EPYC), summing to 84 s.", "VASP, rVV10 relaxation in a fixed cell for the elastic constants, 6 runs (28 atoms, 54 k-points): from 6.4 min (3 steps) to 51 min (15 steps) on 32 vCPUs, summing to 2.6 h.", "Together these used 84 vCPU-hours."]}}